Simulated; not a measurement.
{"material": "amorphous La₅₇Zr₄₃ oxide", "nominal_atomic_percent": {"La": 20.99, "O": 63.17, "Zr": 15.84}, "how_its_cells_were_made": "The learned potential PET-MAD-S 1.6 cooled 6 melts of about 101 atoms (starting temperature 4000 to 4300 K) at 87 to 94 K/ps, with its pressure corrected to DFT's, to 45% of their starting temperature, and then to 300 K in a few ps. VASP, in r²SCAN+rVV10 without spin, then relaxed each glass's atoms and volume at 0 K. Springs kept the hot anions from pairing. So fast a quench leaves more disorder than a real glass has, and the composition may really crystallise or unmix.", "cell": "Number 2 of 6. One cell's values scatter about the glass's.", "atoms_in_the_cell": {"La": 20, "O": 62, "Zr": 16}, "structure": {"method": "A learned potential's quench, last relaxed in r²SCAN+rVV10 by our DFT code.", "cubic_cell_side_angstrom": 11.361, "positions_angstrom": {"La": [[7.36, 3.42, 1.3], [1.6, 9.51, 6.39], [8.79, 7.24, 0.29], [1.33, 9.61, 10.73], [3.19, 0.82, 8.94], [8.47, 11.33, 0.46], [5.17, 3.56, 6.48], [10.99, 9.66, 2.91], [1.51, 6.77, 2.58], [3.46, 9.97, 2.52], [9.33, 9.82, 8.65], [2.45, 4.21, 10.26], [9.0, 3.98, 6.58], [5.52, 9.71, 10.18], [0.5, 1.65, 0.79], [3.58, 3.64, 2.94], [3.56, 7.31, 8.53], [1.47, 4.46, 6.32], [5.62, 10.09, 6.34], [4.8, 6.46, 0.94]], "O": [[3.47, 5.56, 6.8], [8.8, 9.45, 1.97], [4.4, 0.2, 4.94], [7.86, 10.59, 7.02], [7.77, 9.17, 10.6], [3.6, 10.93, 0.09], [11.19, 8.4, 7.4], [9.25, 2.0, 5.41], [5.8, 2.82, 4.14], [9.25, 4.79, 0.79], [10.69, 8.24, 10.19], [1.51, 1.97, 3.31], [0.42, 7.89, 4.7], [8.08, 4.57, 3.28], [3.63, 8.28, 6.11], [4.09, 1.17, 2.48], [1.8, 10.61, 4.2], [1.56, 8.88, 1.58], [10.28, 0.33, 3.77], [5.08, 3.43, 0.75], [7.58, 3.16, 10.08], [9.48, 2.06, 0.26], [10.6, 11.22, 6.95], [11.04, 10.87, 0.75], [6.86, 1.25, 1.85], [7.23, 11.06, 4.51], [4.37, 5.56, 9.95], [8.5, 0.46, 9.46], [3.6, 7.75, 3.23], [10.22, 2.91, 8.34], [1.86, 2.81, 8.25], [2.71, 5.23, 1.26], [5.1, 5.52, 3.25], [5.82, 5.75, 5.68], [7.15, 7.33, 2.4], [1.46, 6.19, 9.07], [10.47, 6.81, 2.26], [9.58, 5.61, 9.66], [6.09, 0.66, 10.74], [2.45, 5.46, 4.31], [5.38, 0.05, 8.25], [0.68, 2.18, 5.85], [8.48, 6.25, 5.41], [4.09, 8.14, 10.97], [7.15, 2.47, 7.15], [5.83, 8.24, 8.03], [3.28, 2.94, 5.31], [5.05, 2.88, 8.95], [8.8, 7.66, 7.62], [0.29, 3.57, 10.83], [10.82, 5.79, 6.91], [2.16, 0.38, 6.88], [10.69, 4.33, 4.61], [0.79, 0.41, 9.48], [6.88, 5.27, 7.99], [6.52, 8.09, 5.02], [2.82, 2.08, 11.15], [10.71, 3.12, 2.31], [6.79, 5.7, 11.28], [5.82, 10.07, 2.53], [9.27, 9.2, 4.8], [2.71, 9.55, 8.71]], "Zr": [[9.75, 3.65, 10.34], [10.15, 7.51, 5.81], [6.92, 6.07, 3.94], [5.88, 0.95, 3.59], [7.04, 7.03, 6.98], [7.4, 9.2, 3.36], [0.25, 1.48, 7.85], [10.92, 2.24, 4.12], [10.94, 6.75, 8.77], [9.97, 4.92, 2.73], [9.07, 11.32, 5.55], [3.98, 6.64, 4.97], [6.12, 4.57, 9.71], [4.6, 1.4, 0.54], [2.46, 1.09, 4.97], [6.88, 1.44, 8.85]]}}, "density": {"method": "The volume that VASP's r²SCAN+rVV10 gave after the learned potential's quench.", "known_error": "It was 4% from the measured density (root mean square) in 45 oxide glasses and dense films.", "g_per_cm3": 5.92}, "thermal_conductivity": {"method": "Calculated by the harmonic theory of Allen and Feldman, in r²SCAN+rVV10 without spin, by our plane-wave PAW DFT code. That relaxed the cell's atoms again at its volume, to 0.003 eV/Å, and found its force constants by perturbation theory, at 500 eV and Γ. They were interpolated to 4×4×4 wavevectors, with the long-ranged forces of the Born charges. A mode's diffusivity sums its couplings to the others by the heat flux, and we gave that sum's delta function a Gaussian's standard deviation of 0.95 meV, which is four spacings of the lower half of the modes. The modes have Bose–Einstein statistics, and the structure is frozen at every temperature. Anharmonicity, the long free paths of sound waves, any electrons' heat and a film's interfaces are left out.", "known_error": "It usually reads low, and it failed its check on films. For about 55 bulk oxide glasses at room temperature, it gave a median 0.8 of the measured value, and 0.65 to 1.1 for eight in ten. About a quarter of those were measured as diffusivities, which we multiplied by our own heat capacities. For 19 oxide and nitride films the median was 0.8 too, but that range was 0.5 to 1.6, and it predicted the changes between one laboratory's films no better than assuming none. In–Zn and In–Ga–Zn oxides read 0.45 to 0.75, and no oxide of Hf or Zr could be checked. Other temperatures are nearly unchecked, and the cold values can be much lower still, as Si₃N₄'s was at 100 K.", "cautions": ["Some of these results are doubtful; see the notes after them."], "at_300_k_w_per_m_k": 0.809, "along_x_y_and_z_at_300_k_w_per_m_k": [0.82, 0.84, 0.766], "by_temperature_w_per_m_k": {"100 K": 0.434, "150 K": 0.586, "200 K": 0.69, "250 K": 0.761, "300 K": 0.809, "400 K": 0.866, "500 K": 0.896, "600 K": 0.914}, "notes_on_the_results": {"cautions": ["In this cell, some interpolated modes away from Γ are imaginary, and are left out."]}}, "dielectric_response": {"method": "Perturbation theory in r²SCAN+rVV10 by our DFT code, on a shifted 2×2×2 mesh, with the ions' part from the harmonic modes at Γ. One soft mode can dominate that part in a cell.", "known_error": "These weren't themselves checked against measurements. In 356 oxide cells both constants were a median 2% above those of a method in VASP, whose static constant erred by about 25% against measured oxides. That one was 1.6 to 1.8 times too high for five of nine films with much La or Zr, and only 0.4 to 0.6 of the four highest measured constants, those of Nb₂O₅, SrTa₂O₆, LaLuO₃ and a bismuth borate.", "electronic_dielectric_constant": 4.38, "static_dielectric_constant": 24.4, "mean_born_charges_e": {"La": 4.2, "O": -2.62, "Zr": 4.88}}, "run_times": ["r²SCAN+rVV10 relaxation, perturbation theory with a field and Allen–Feldman sums in our DFT code (98 atoms): 589 s on 16 vCPUs (AMD EPYC)."]}